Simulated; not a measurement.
{"formula": "LiFePO4", "space_group": "Pnma", "property": "relaxed structure and ground state", "method": {"name": "vdW-DF-cx", "program": "VASP 6.6.1", "in_general": "The crystal is relaxed with density functional theory in VASP, a plane-wave PAW code, using vdW-DF-cx, a nonlocal van der Waals functional, with spin. DFT starts from a learned potential's guess (PET-MAD or PET-OMat) where that lies near the starting structure, and from the starting structure too where the guess goes far. A few collinear magnetic orders are tried wherever a moment survives, and the relaxation keeps the starting symmetry unless such an order lowers it. All this is at 0 K, for perfectly ordered crystals, without zero-point energy, spin–orbit coupling or a Hubbard U. VASP gives the energies, forces and stresses, and our own optimiser moves the atoms and the cell, with the stress corrected for the finite cutoff.", "caveats": ["This functional's exchange is a GGA's, which makes a magnetic insulator's gap far too narrow, or closes it. In our test rev-vdW-DF2 gave NiCl₂ 1.0 eV, where HSE06 gave 4.2."]}, "notes": ["This functional's exchange is a GGA's, which makes a magnetic insulator's gap far too narrow, or closes it. In our test rev-vdW-DF2 gave NiCl₂ 1.0 eV, where HSE06 gave 4.2."], "values": {"volume_Å3_per_atom": 10.28, "density_g_per_cm3": 3.64, "formation_energy_eV_per_atom": -1.997, "band_gap_eV": 0.4, "least_direct_gap_eV": 0.4, "magnetic_order": "antiferromagnetic", "net_spin_moment_μB_per_formula_unit": 0.0, "largest_atomic_spin_moment_μB": 3.28}, "structure": {"cell": {"a": 10.232, "b": 5.997, "c": 4.689}, "sites": [["Li", "4a", 0, 0, 0], ["Fe", "4c", 0.2182, 0.25, 0.4745], ["P", "4c", 0.4047, 0.25, 0.9228], ["O", "4c", 0.0443, 0.25, 0.7079], ["O", "4c", 0.4058, 0.25, 0.2499], ["O", "8d", 0.1682, 0.5445, 0.2886]], "relaxed_in": "vdW-DF-cx", "starting_structure": "a measured one from the Crystallography Open Database", "before_relaxation": {"space_group": "Pnma", "cell": {"a": 10.336, "b": 6.006, "c": 4.693}, "sites": [["Li", "4a", 0, 0, 0], ["Fe", "4c", 0.2178, 0.25, 0.4749], ["P", "4c", 0.4051, 0.25, 0.9184], ["O", "4c", 0.0426, 0.25, 0.7055], ["O", "4c", 0.4029, 0.25, 0.2431], ["O", "8d", 0.1657, 0.5468, 0.285]]}}, "measured": ["Measured at 293 K: a = 10.336 Å, b = 6.006 Å and c = 4.693 Å (Janssen et al., Chemistry of Materials, 2013; COD 4001845). The relaxed volume is 1.2% smaller. In the measured cell, the relaxed fractional coordinates put every atom within 0.05 Å of its measured place."], "notes_on_the_results": {"notes": ["Relaxed LiFePO₄: space group Pnma, 28 atoms in the primitive cell, 10.28 Å³ per atom, 3.64 g/cm³", "Neighbours: Li has 6 O (2 at 2.08, 2 at 2.13 and 2 at 2.21 Å) [LiO₆ octahedron, angles 71 to 109°]. Fe has 6 O at 2.03 to 2.25 Å [FeO₆ octahedron, uneven bonds, angles 67 to 120°]. P has 4 O (1 at 1.53, 1 at 1.55 and 2 at 1.57 Å). O1 has 1 P at 1.55 Å, 2 Li at 2.08 Å and 1 Fe at 2.09 Å. O2 has 1 P at 1.53 Å, 2 Li at 2.13 Å and 1 Fe at 2.19 Å. O3 has 1 P at 1.57 Å, 2 Fe at 2.03 and 2.25 Å and 1 Li at 2.21 Å. The shortest Li–Li distance is 3.00 Å, Li–Fe 3.25 Å and Fe–Fe 3.86 Å.", "Formation energy: −1.997 eV per atom, from bcc Li (space group Im-3m), ferromagnetic bcc Fe (space group Im-3m), black P (space group Cmce; measured enthalpies start from red P or else from white P, which lies higher) and O₂ molecules.", "Magnetism: antiferromagnetic, with no net moment. Spins are opposed in all of the Fe–Fe pairs at 3.86 Å and in none at 4.69 Å. The spins form alternating (010) layers, 3.0 Å apart. The moments within atomic spheres, whose radii are about 0.4 of each atom's shortest bond and so grow with it, are Fe ±3.28, O1 ±0.03 μB.", "This is the lowest state found from 14 collinear starts. On the structure relaxed from parallel spins, rougher runs with fewer k-points give the states these energies in meV per Fe, by the share of Fe–Fe pairs that are opposed: this order (all at 3.86 Å, none at 4.70 Å and none at 5.54 Å), −23; half at 3.86 Å, all at 4.70 Å and none at 5.54 Å, −22; half at 3.86 Å, all at 4.70 Å and all at 5.54 Å, −21; half at 3.86 Å, all at 4.70 Å and half at 5.54 Å, −20; parallel, 0. With each relaxed and with the full k-points, this state lies 24 meV per Fe below parallel spins. The list leaves out further states, from −16.5 up.", "Band gap (vdW-DF-cx): 0.40 eV, direct, at the zone-boundary point k = (0, 0.5, 0.5). Here k is in the reciprocal axes of the conventional cell."]}, "run_times": {"this_calculation": ["The learned potential PET-OMat, first guess at the structure, which DFT may not use (28 atoms): 9 s on 4 vCPUs (Intel Xeon).", "VASP, vdW-DF-cx single point, 19 runs: from 64 s (28 atoms, 36 k-points, light settings) to 15 min (56 atoms, 16 k-points, spin-polarised, light settings) on 32 vCPUs, summing to 1.9 h.", "The learned potential PET-OMat, finite-difference Hessian to precondition DFT's relaxation, 2 runs (28 atoms): 9 to 13 s each on 4 vCPUs (Intel Xeon).", "VASP, vdW-DF-cx relaxation, 2 runs (28 atoms, 36 k-points, spin-polarised): 8.6 min (3 steps) and 9.3 min (5 steps) on 32 vCPUs (AMD EPYC).", "VASP, vdW-DF-cx single point with band energies (28 atoms, 105 k-points, bands at 140 k-points, spin-polarised): 23 min on 32 vCPUs (Intel Xeon).", "Together these used 82 vCPU-hours."]}}